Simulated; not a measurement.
{"material": "amorphous HfO₂", "defect": "holes trapped by the film itself, singly and as a closed-shell pair", "method": "These results are calculated by density functional theory, in the hybrid HSE06 unless a key names another functional. The film is modelled by 6 periodic cells, with no surface, which were chosen from 12 for a low energy and a wide gap. First the learned potential PET-MAD-S 1.6 quenched them from the melt at about 70 K/ps, with springs to keep hot anions from pairing. r²SCAN then aged each by keeping whichever of over 100 local disturbances lowered it, and r²SCAN+rVV10 relaxed it to zero stress. Plain r²SCAN then relaxed its atoms once more. Each site is one cell, with the deepest trap that was found in it at each charge. A pair can lie elsewhere than a single carrier, or switch several bonds, so U needn't be one trap's. Our plane-wave PAW DFT code relaxed each charge at fixed volume and spin, first in r²SCAN (500 eV) from distorted starts and from the neighbouring charges' structures, and then in HSE06 (450 eV) from the best of those, at Γ. Spin–orbit coupling and zero-point motion are left out. Charged cells have Kumagai and Oba's correction, and vertical levels that of Gake et al., both in our own code, with the film's dielectric constants from perturbation theory in r²SCAN, at Γ in one to three of its cells. A carrier that is trapped away from the defect gets a point charge of its own, even in a neutral cell. Where such a neutral has one pair and no spin, the defect's point charge is shifted by the dipole of the ions' moves. With a distant carrier the correction is rough, and can be off by more than the error stated below.", "known_error": "In our tests, mostly on vacancies, H and main-group guests in oxides and nitrides, a site's thermodynamic level in HSE06 moved by 0.05 eV in VASP at the same structures (root mean square), by 0.2 in a cell four times as large, and by 0.2 with 60% more starts, which moved a mean of six sites by 0.1. Most hardly moved, and a few by 1 eV or more. Those starts moved HSE06's vertical levels by 0.4 eV, and formation energies in both HSE06 and r²SCAN by 0.2, apart from two sites in Si₃N₄. Where we compared them, HSE06's gaps of such cells lay from about 1.5 eV under measured ones (SiO₂ and AlN) to about 1 over (Nb₂O₅), so whether a level near an edge is in a real film's gap isn't settled.", "check_against_measurements": "In HSE06, eleven vertical levels in amorphous oxides were 0.9 eV from measured absorption, photoemission and detrapping energies (root mean square), which misses our bar of 0.6, though an absorption also has the attraction that these leave out. The error in a change was 1.2 eV, against 2.1 for predicting none. HSE06's thermodynamic levels in two silicate glasses failed against redox potentials in melts: under 80% of pairs were in order, and changes were worse than predicting none. A melt compensates each charge and these cells don't, and the errors follow the defect's charge, by about 1 eV for each unit.", "definitions": "A level is the Fermi level at which two relaxed charges are equal in energy, whatever barrier lies between them. A vertical level keeps the atoms of its first charge, and has no attraction between electron and hole. Each method's edges are its own highest filled and lowest empty levels of the same cell with nothing added. They can be tail states, and they and the film's own traps can lie on the miscoordinated atoms that a fast quench leaves. U is the level at which a charge gains an electron less that at which it loses one. A carrier counts as spread if under about half of it lies in a sphere of 15 atoms' volume. So small a cell can't hold a shallow, hydrogen-like state. A state with no unpaired electron is spin-restricted. Some vertical levels' final states were also tried with two unpaired electrons, of parallel or opposed spins, and the lowest that is on or beside the defect counts. Each method has its own state of each charge, which is the lowest that it found before any correction, except that one with a spread carrier has to be 0.7 eV lower to count. Charges that weren't tried can be lower, as the film itself can trap further carriers. A bond is any contact within 0.45 Å of the covalent radii's sum that no third atom bridges at over 80°. But two cations, or two anions, that have two N or O neighbours in common count as bonded only if they share a filled orbital near the gap.", "charges_tried": ["+2", "+1", "0"], "sites": 6, "levels": [{"charges": "+2/+1", "above_valence_edge_in_hse06_ev": {"mean": 1.78, "standard_deviation": 0.43, "sites": 6}, "below_conduction_edge_in_hse06_ev": {"mean": 3.84, "standard_deviation": 0.47, "sites": 6}, "above_valence_edge_by_site_in_hse06_ev": [2.37, 1.53, 1.2, 2.08, 1.58, 1.93], "above_valence_edge_in_r2scan_ev": {"mean": 0.81, "standard_deviation": 0.44, "sites": 6}}, {"charges": "+1/0", "above_valence_edge_in_hse06_ev": {"mean": 1.0, "standard_deviation": 0.14, "sites": 6}, "below_conduction_edge_in_hse06_ev": {"mean": 4.62, "standard_deviation": 0.14, "sites": 6}, "above_valence_edge_by_site_in_hse06_ev": [1.1, 0.83, 0.86, 1.01, 1.21, 0.98], "above_valence_edge_in_r2scan_ev": {"mean": 0.35, "standard_deviation": 0.14, "sites": 6}}, {"charges": "+2/0", "above_valence_edge_in_hse06_ev": {"mean": 1.39, "standard_deviation": 0.25, "sites": 6}, "below_conduction_edge_in_hse06_ev": {"mean": 4.23, "standard_deviation": 0.29, "sites": 6}, "above_valence_edge_by_site_in_hse06_ev": [1.74, 1.18, 1.03, 1.55, 1.4, 1.46], "above_valence_edge_in_r2scan_ev": {"mean": 0.58, "standard_deviation": 0.27, "sites": 6}}], "vertical_levels": [{"from_charge": "+2", "to_charge": "+1", "above_valence_edge_in_hse06_ev": {"mean": 5.44, "standard_deviation": 0.18, "sites": 2}, "below_conduction_edge_in_hse06_ev": {"mean": 0.29, "standard_deviation": 0.21, "sites": 2}, "above_valence_edge_by_site_in_hse06_ev": [null, null, 5.32, null, 5.57, null], "notes_on_hse06": ["At 4 of the 6 sites there is no value, as a carrier lay away from the defect, the orbital nearest the gap wasn't the defect's, the changed state wasn't found on it, or a calculation failed. Any mean leaves such sites out."]}, {"from_charge": "+1", "to_charge": "+2", "above_valence_edge_in_hse06_ev": {"mean": -0.22, "sites": 1}, "below_conduction_edge_in_hse06_ev": {"mean": 5.85, "sites": 1}, "above_valence_edge_by_site_in_hse06_ev": [-0.22, null, null, null, null, null], "notes_on_hse06": ["At 1 of the 6 sites it lies within the valence band.", "At 5 of the 6 sites there is no value, as a carrier lay away from the defect, the orbital nearest the gap wasn't the defect's, the changed state wasn't found on it, or a calculation failed. Any mean leaves such sites out."]}, {"from_charge": "+1", "to_charge": "0", "above_valence_edge_in_hse06_ev": {"mean": 2.8, "standard_deviation": 0.4, "sites": 6}, "below_conduction_edge_in_hse06_ev": {"mean": 2.82, "standard_deviation": 0.37, "sites": 6}, "above_valence_edge_by_site_in_hse06_ev": [3.35, 2.31, 2.46, 2.62, 3.0, 3.05]}], "u_by_charge_in_hse06_ev": {"+1": {"mean": -0.78, "standard_deviation": 0.38, "sites": 6}}, "states_in_hse06": [{"charge": "+2", "sites_by_where_its_carriers_lie": {"bound": 6}, "sites_where_it_is_the_lowest_of_the_charges_tried_somewhere_in_the_gap": 6, "sites_by_unpaired_electrons": {"0": 6}, "sites_with_a_new_bond_between_anions": {"O–O": 6}}, {"charge": "+1", "sites_by_where_its_carriers_lie": {"bound": 6}, "sites_where_it_is_the_lowest_of_the_charges_tried_somewhere_in_the_gap": 0, "sites_by_unpaired_electrons": {"1": 6}, "sites_by_element_with_most_spin": {"O": 6}}, {"charge": "0", "sites_where_it_is_the_lowest_of_the_charges_tried_somewhere_in_the_gap": 6, "sites_by_unpaired_electrons": {"0": 6}}], "film": {"cells": 6, "atoms_in_a_cell": {"Hf": 36, "O": 72}, "atoms_of_all_its_cells_by_number_of_bonds_in_r2scan": {"Hf": {"5": 4, "6": 77, "7": 113, "8": 20, "9": 2}, "O": {"2": 9, "3": 265, "4": 152, "5": 6}}, "density_in_r2scan_rvv10_g_per_cm3": 9.64, "static_dielectric_constant_in_r2scan": 19.14, "electronic_dielectric_constant_in_r2scan": 4.52, "gap_in_hse06_ev": 5.62, "gap_in_r2scan_ev": 4.49}, "run_times": ["a batch of r²SCAN relaxations in our DFT code, 69 runs (108 atoms): 14 to 433 s each on 16 vCPUs (AMD EPYC).", "a batch of HSE06 relaxations in our DFT code, 36 runs (108 atoms): 57 to 2,132 s each on 16 vCPUs (AMD EPYC, Intel Xeon).", "a batch of HSE06 single points in our DFT code, 6 runs (108 atoms): 47 to 206 s each on 16 vCPUs (AMD EPYC).", "a further HSE06 single point in our DFT code, 2 runs (108 atoms): 232 to 253 s each on 8 vCPUs (Intel Xeon)."]}